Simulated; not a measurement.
{"formula": "Ca8Y", "space_group": "I4/mmm", "property": "magnetic ground state among collinear orders", "method": {"name": "r²SCAN", "program": "dft", "known_error": "On metals with no moment on V to Ni or in an f shell in our tests, it told rightly whether a magnet has a net moment or is an antiferromagnet in 4 of 7, gave moments to 7 of 18 that have no magnetic order, and made weak magnets' moments several times too large. Its competing phases and elements may have used any of our builds. Put on one zero, their energies agreed within 0.13 meV per atom in nine of ten, but about one magnetic run in fifty ended in another state."}, "notes": ["The moments are spins alone, and a site's is that within a sphere whose radius is about 0.4 of its atom's shortest bond.", "A label such as Ca2 counts that element's sites, in the structure's order."], "caution": "Some of these results are doubtful; see the notes after them.", "structure": {"cell": {"a": 11.715, "c": 5.477}, "sites": [["Ca", "8h", 0.3371, 0.3371, 0], ["Ca", "8i", 0.3289, 0, 0], ["Y", "2a", 0, 0, 0]], "relaxed_in": "r²SCAN", "starting_structure": "a calculated one from the Alexandria database"}, "values": {"magnetic_order": "antiferromagnetic", "kind_of_order_is_decided_in_this_method": true, "net_moment_μB_per_formula_unit": 0.0, "site_moments_μB": {"Ca2": [0.03, -0.03], "Y": [0.58, -0.58]}, "list_of_orders": [{"order": "the ground state's order (spins opposed in all of the Y–Y pairs at 5.48 Å and half at 8.73 Å)", "energy_meV_per_magnetic_atom": -33}, {"order": "no moments", "energy_meV_per_magnetic_atom": 0}]}, "ground_state": {"method": "r²SCAN", "program": "dft", "energy_above_hull_meV_per_atom": 52}, "notes_on_the_results": {"notes": ["By their coarse meshes of k-points, the list's energies can be several meV off.", "Spins are opposed in all of the Y–Y pairs at 5.48 Å. The spins form alternating (101) layers, 5.0 Å apart. Only some starts reach its moments, and DFT often gives such a metal moments that the real one lacks, so this one's may not be real.", "This is the lowest state found from six collinear starts. The list's distances and energies, per Y, are from rougher runs with fewer k-points, on the structure relaxed from parallel spins. With the two compared states relaxed and with the full k-points, this state lies 31 meV per Y below the state without moments."]}}